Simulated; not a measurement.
{"formula": "YMgSn", "space_group": "Pnma", "property": "relaxed structure and formation energy", "method": {"name": "r²SCAN", "program": "dft", "known_error": "On alloys and other crystals with few anions or none in our tests, it missed measured formation enthalpies by 0.05 eV per atom and volumes by 1.5% on average. Its competing phases and elements may have used any of our builds. Put on one zero, their energies agreed within 0.13 meV per atom in nine of ten, but about one magnetic run in fifty ended in another state."}, "notes": ["A learned potential took the relaxation's first steps, and DFT finished it. No distortion of lower symmetry was looked for, except any that an order of spins or orbitals brings, so the crystal may be unstable against one.", "The values with spin–orbit coupling rest on a further run, with no atom moved and the spins started along c. All the others leave it out.", "The hull is built from a list of measured and predicted phases of these elements, in the same method. Most of those were relaxed by a learned potential and then loosely by DFT, which in a few left the potential's cell as it was.", "In our tests the cohesive energies of 22 transition metals missed by 0.4 eV per atom on average, and a compound carries its elements' errors in proportion.", "The states at the Fermi level are averaged over about 0.1 eV.", "The formation energy is relative to hcp Y (ferromagnetic in r²SCAN, unlike the real metal; the moments lower that metal by about 40 meV per Y atom), hcp Mg and grey Sn.", "r²SCAN puts grey tin, the reference for Sn, about 0.1 eV per atom too far below white tin, the metal (against the real difference in Mehl et al., arXiv:2010.07168). So a metal's formation energy can be about 0.1 eV too high for each Sn atom, as our fit to measured intermetallics also finds, with a wide scatter. That changes its energy above the hull only where elemental Sn is a competing phase."], "caution": "Some of these results are doubtful; see the notes after them.", "structure": {"cell": {"a": 7.529, "b": 4.486, "c": 9.02}, "sites": [["Y", "4c", 0.0295, 0.25, 0.1746], ["Mg", "4c", 0.1468, 0.25, 0.5623], ["Sn", "4c", 0.2631, 0.25, 0.8752]], "relaxed_in": "r²SCAN", "before_relaxation": {"source": "a calculated one from the Open Quantum Materials Database", "space_group": "Pnma", "cell": {"a": 7.481, "b": 4.503, "c": 9.057}, "sites": [["Y", "4c", 0.0306, 0.25, 0.1762], ["Mg", "4c", 0.148, 0.25, 0.5631], ["Sn", "4c", 0.2609, 0.25, 0.8762]]}}, "values": {"formation_energy_eV_per_atom": -0.637, "energy_above_hull_meV_per_atom": 41, "cohesive_energy_eV_per_atom": 3.67, "band_gap_eV": 0.0, "states_at_fermi_level_per_eV_per_atom": 0.46, "unenhanced_sommerfeld_coefficient_mJ_per_K2_per_mol_of_atoms": 1.09, "density_g_per_cm3": 5.06, "volume_Å3_per_atom": 25.39, "magnetic_order": "ferromagnetic", "kind_of_order_is_decided_in_this_method": true, "net_moment_μB_per_formula_unit": 0.58, "formation_energy_with_spin_orbit_eV_per_atom": -0.638, "band_gap_with_spin_orbit_eV": 0.0, "states_at_fermi_level_with_spin_orbit_per_eV_per_atom": 0.45, "dimensions_of_bonding": 3, "is_polar": false, "nearest_neighbours_Å": {"Mg–Sn": 2.89, "Y–Sn": 3.18}, "neighbours": {"Y": "5 Sn (2 at 3.18, 1 at 3.22 and 2 at 3.28 Å), 6 Mg at 3.46 to 3.61 Å and 4 Y (2 at 3.89 and 2 at 4.00 Å)", "Mg": "4 Sn (2 at 2.89, 1 at 2.94 and 1 at 2.96 Å), 2 Mg at 3.34 Å and 6 Y at 3.46 to 3.61 Å", "Sn": "4 Mg (2 at 2.89, 1 at 2.94 and 1 at 2.96 Å) and 5 Y (2 at 3.18, 1 at 3.22 and 2 at 3.28 Å)"}, "lowest_mixture_of_other_formulas": [{"formula": "Y2MgSn2", "space_group": "P4/mbm", "share_of_atoms": 0.833, "formation_energy_eV_per_atom": -0.734, "structure_is_by_analogy": true}, {"formula": "Mg", "share_of_atoms": 0.167}], "energy_above_that_mixture_meV_per_atom": -25}, "notes_on_the_results": {"notes": ["The crystal lies 41 meV per atom above another structure of this formula, one built by analogy with a form of TbMgSn, in space group I4/mmm. That structure has a formation energy of −0.678 eV per atom and 25.6 Å³ per atom, and is listed with 6 atoms in its primitive cell. On its own mesh of k-points, that structure's gap is zero in r²SCAN.", "The relaxed crystal is itself among the listed phases, one built by analogy with a form of CeMgSn.", "DFT often gives a metal weak moments that the real one lacks, so this one's may not be real."]}, "run_times": {"relaxation_and_ground_state": ["The learned potential PET-MAD, first guess at the structure, which DFT may not use (12 atoms): 17 s on 4 vCPUs (AMD EPYC).", "r²SCAN single point, 8 runs (12 atoms): from 15 s (108 k-points, light settings) to 2.0 min (108 k-points, spin-polarised, light settings) on 4 vCPUs (Intel Xeon), summing to 6.5 min.", "r²SCAN single point, 9 runs: from 11 s (12 atoms, 108 k-points, spin-polarised, light settings) to 67 s (24 atoms, 56 k-points, spin-polarised, light settings) on 16 vCPUs, summing to 4.2 min.", "r²SCAN relaxation, 3 runs (12 atoms): from 7 s (120 k-points, 5 steps) to 44 s (320 k-points, 5 steps) on 16 vCPUs, summing to 89 s.", "r²SCAN single point with band energies (12 atoms, 320 k-points, bands at 158 k-points, spin-polarised): 51 s on 16 vCPUs (Intel Xeon).", "r²SCAN single point with density of states (12 atoms, 72 k-points, 576-point k-mesh for the density of states, spin-polarised): 19 s on 16 vCPUs (AMD EPYC).", "r²SCAN+SOC single point with density of states (12 atoms, 72 k-points, 576-point k-mesh for the density of states): 93 s on 16 vCPUs (Intel Xeon).", "Together these used 2.7 vCPU-hours."]}}